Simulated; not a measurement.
{"formula": "Ba3CaIrO6", "space_group": "R-3c", "property": "dielectric response", "method": {"name": "PBEsol+U (U = 2.5 eV on Ir) perturbation theory, at 0 K, in its magnetic order and averaged over that order's domains", "program": "dft", "known_error": "In our tests of PBEsol on magnetic insulators, nearly all with a U, the electronic permittivity was typically 17% above the measured one (17 crystals, whose mean errors ran from 5 to 40%), and the static one typically 15% off, mostly too high, and at worst by about 43% (19, many measured at room temperature), but no tested crystal had a moment on a 4d or 5d metal."}, "notes": ["The indices and the reflectance, at normal incidence, hold well below the gap and above the vibrations, and the polarisability is by Clausius and Mossotti's relation. A single permittivity is a mean over directions, and the single index and the reflectance follow from the mean electronic permittivity. The principal indices are listed lowest first, and the birefringence is their spread.", "Tensors have x along a and y in the plane of a and b, and a Born tensor is that of the atom at its site's listed position, with a row for each direction of the field.", "The listed frequencies are harmonic, at Γ and transverse, with each degenerate set given once. Stability away from Γ wasn't calculated.", "The values leave out spin–orbit coupling.", "The remaining notes are on the crystal's structure and ground state.", "The magnetic orders were compared without spin–orbit coupling, which is strong on Ir, and can change which is lowest.", "r²SCAN can choose the wrong magnetic order, or give one to a crystal that really has none."], "caution": "Some of these results are doubtful; see the notes after them.", "structure": {"cell": {"a": 10.253, "c": 11.741}, "sites": [["Ba", "18e", 0.3623, 0, 0.25], ["Ca", "6a", 0, 0, 0.25], ["Ir", "6b", 0, 0, 0], ["O", "36f", 0.0183, 0.168, 0.3939]], "relaxed_in": "r²SCAN", "starting_structure": "a guess, made by putting other elements into another crystal's structure, and relaxing or resizing it with learned potentials"}, "values": {"static_permittivity": 16.3, "electronic_permittivity": 5.93, "ionic_permittivity": 10.4, "refractive_index": 2.44, "principal_refractive_indices": [2.388, 2.388, 2.529], "birefringence": 0.14, "reflectance_below_the_gap": 0.175, "electronic_polarisability_Å3_per_formula_unit": 25.7, "static_permittivity_tensor": [[16.2, 0, 0], [0, 16.2, 0], [0, 0, 16.5]], "electronic_permittivity_tensor": [[5.7, 0, 0], [0, 5.7, 0], [0, 0, 6.39]], "born_charges_e": [{"site": "Ba", "mean": 2.92, "tensor": [[2.95, 0, 0], [0, 3.22, 0.56], [0, 0.49, 2.6]]}, {"site": "Ca", "mean": 2.3, "tensor": [[1.5, 0, 0], [0, 1.5, 0], [0, 0, 3.91]]}, {"site": "Ir", "mean": 2.7, "tensor": [[2.68, -0.05, 0], [0.05, 2.68, 0], [0, 0, 2.76]]}, {"site": "O", "mean": -2.3, "tensor": [[-1.93, 0.45, -0.37], [0.4, -2.54, 0.75], [-0.34, 0.68, -2.41]]}], "infrared_active_frequencies_cm-1": [89, 91, 108, 112, 128, 146, 219, 250, 279, 306, 331, 353, 382, 382, 452, 457, 492], "permittivity_that_each_adds": [0.01, 0.08, 1.37, 0.17, 3.05, 1.63, 0.05, 0.01, 0.58, 0.47, 0.22, 0.0, 0.99, 0.23, 0.56, 0.35, 0.63], "other_optical_frequencies_cm-1": [86, 89, 89, 106, 120, 124, 126, 155, 183, 187, 198, 242, 242, 272, 283, 324, 345, 372, 411, 448, 486, 491, 511, 551, 578], "highest_polar_longitudinal_frequency_cm-1": 564}, "ground_state": {"method": "r²SCAN", "program": "dft", "energy_above_hull_meV_per_atom": 0, "magnetic_order": "ferromagnetic", "kind_of_order_is_decided_in_this_method": false}, "notes_on_the_results": {"notes": ["Those differ slightly, which adds to the error of any difference between the runs, and can by itself fail a check.", "In r²SCAN the gap is under 0.3 eV, so the crystal was relaxed again in PBEsol+U, with a U of 2.5 eV on Ir. These results are for that crystal, and the structure that is given is the one from which it began. The new cell is 2.7% smaller, and its gap on the k-mesh is 0.36 eV.", "The k-mesh may be coarse for the vibrations. It wasn't refined further, since a small error in their forces would change the static permittivity by under 4%.", "The least direct gap is only 0.36 eV in PBEsol+U, whose gaps are usually too narrow, so the electronic permittivity and the figures that grow with it may be too large. In our tests r²SCAN's ε∞ was 7% above measurement in GaAs, but 29% in Cu₂O, whose band edge has d states.", "Of the 10.4 that the ions add to the mean permittivity, 3.05 comes from the vibration at 128 cm⁻¹ (kinetic energy 51% Ir, 36% Ba and 13% O), 1.63 from that at 146 cm⁻¹ (70% Ba and 21% Ir) and 1.37 from that at 108 cm⁻¹ (49% Ba and 34% Ir). The polar vibrations' mean frequency, weighted by what each adds and taken over inverse squares, is 156 cm⁻¹.", "The lowest optical vibration's kinetic energy is 98% Ba, and the highest one's 100% O.", "With so narrow a gap the electronic permittivity can be far off.", "The structure's symmetry forbids piezoelectricity.", "The remaining notes are on the crystal's structure and ground state.", "The magnetic order is undecided, since the lowest states are too close to rank with confidence.", "A distortion to a lower symmetry strains the crystal by up to 0.7% and shifts atoms by up to 0.04 Å, which is averaged out in the structure that is given.", "Without a U, the gap in r²SCAN of a compound with moments on an open d shell can be several times too narrow."]}, "run_times": {"this_property": ["PBEsol+U single point, 9 runs (22 atoms, spin-polarised): from 13 s (16 k-points, light settings) to 41 s (32 k-points) on 4 vCPUs (AMD EPYC), summing to 3.7 min.", "PBEsol+U single point (22 atoms, 128 k-points, spin-polarised): 20 s on 16 vCPUs (AMD EPYC).", "PBEsol+U search for the lowest filling of the orbitals, 2 runs (22 atoms, 8 k-points, spin-polarised, light settings): 15 s to 2.2 min each on 4 vCPUs (AMD EPYC).", "PBEsol+U relaxation, 2 runs (22 atoms, spin-polarised): 21 s (120 k-points, 2 steps) and 28 s (48 k-points, 8 steps) on 16 vCPUs (AMD EPYC).", "PBEsol+U single point (22 atoms, 16 k-points, spin-polarised, light settings): 30 s on 4 vCPUs (AMD EPYC).", "PBEsol+U single point with band energies, 2 runs (22 atoms, 120 k-points, spin-polarised): 18 s (bands at 15 k-points) and 32 s (bands at 130 k-points) on 16 vCPUs (AMD EPYC).", "PBEsol+U DFPT Γ-point phonons, permittivity and Born charges with their ground state (22 atoms, 120 k-points, further k-points of its own for the field's response, spin-polarised): 7.5 min on 16 vCPUs (AMD EPYC).", "Together these used 3.0 vCPU-hours."]}}